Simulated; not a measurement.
{"formula": "Y4Ir", "space_group": "I4/m", "property": "electric field gradients and quadrupole couplings", "method": {"name": "r²SCAN", "program": "dft", "known_error": "These runs use the DFT code's usual PAW data, as the ground state did."}, "notes": ["The gradients are for atoms at rest. Vzz is the tensor's principal value of largest size. A coupling is the size of eQVzz/h, for the isotope's tabulated quadrupole moment Q (Stone, IAEA, INDC(NDS)-0833, 2021).", "Spin–orbit coupling is left out, which can move the gradients at and beside Ir. In our tests it moved some heavy elements' by next to nothing, and Bi's in Bi₂Se₃ by over half.", "The gradients are those of the magnetic state, whose order, uneven filling of the orbitals or slight distortion can give a site a gradient or an asymmetry that the structure's symmetry forbids. Where it makes a site's atoms differ, the largest is given. An NQR line leaves out the hyperfine field of that order, which would split it."], "caution": "Some of these results are doubtful; see the notes after them.", "values": {"sites": {"Y": {"Vzz_1e21_V_per_m2": 4.28, "asymmetry": 0.46}, "Ir": {"Vzz_1e21_V_per_m2": 5.69, "asymmetry": 0.0, "Vzz_axis": "along c", "isotope": "191Ir", "quadrupole_coupling_size_MHz": 112, "highest_NQR_line_MHz": 56.1}}}, "structure": {"cell": {"a": 8.895, "c": 3.57}, "sites": [["Y", "8h", 0.2458, 0.4282, 0], ["Ir", "2a", 0, 0, 0]], "relaxed_in": "r²SCAN", "starting_structure": "a calculated one from the Alexandria database"}, "ground_state": {"method": "r²SCAN", "program": "dft", "energy_above_hull_meV_per_atom": 78, "magnetic_order": "antiferromagnetic"}, "notes_on_the_results": {"notes": ["By Löwdin's projections in the DFT code, Ir's d orbitals hold 8.11 electrons, and dxy + dx²−y² − (dxz + dyz)/2 − dz² is −0.06, with z along the axis of Vzz. These counts move charge from anions to cations, so they compare only between sites with like neighbours, and to about 0.03 electron. A positive imbalance makes Vzz more positive, but uneven p orbitals, which aren't counted, often outweigh it.", "The gradient at Ir is less sure than the known error says.", "At Y, a coarser mesh of k-points may change the gradient by up to a quarter, or by 0.04 × 10²¹ V/m² where it is small.", "The remaining notes are on the crystal's structure and ground state.", "DFT often gives a metal weak moments that the real one lacks, so this one's may not be real."]}, "run_times": {"this_property": ["r²SCAN single point with electric field gradients (10 atoms, 1,400 k-points, spin-polarised): 4.6 min on 16 vCPUs (Intel Xeon).", "r²SCAN single point with electric field gradients on a coarser k-mesh as a check (10 atoms, 650 k-points, spin-polarised): 56 s on 16 vCPUs (Intel Xeon).", "r²SCAN single point, 2 runs (10 atoms, 324 k-points, spin-polarised): 54 to 60 s each on 16 vCPUs (Intel Xeon).", "Together these used 2.0 vCPU-hours."]}}